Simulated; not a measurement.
{"formula": "InAlN2", "space_group": "Pna2_1", "property": "point defect", "of": {"defect": "N on Al's site"}, "method": {"name": "HSE06 supercell at one k-point, with the atoms held where r²SCAN left them after a search in PBEsol, and corrected for its size", "program": "VASP 6.6.1, with our DFT code for the band gap and the permittivities, and pydefect 0.10.1 for the correction", "known_error": "This sort of defect wasn't checked systematically, but donors' levels deeper than 0.1 eV were 0.3 eV from measured ones on average, and anion vacancies' 0.5 eV."}, "notes": ["Charges from +2 to 0 were calculated, in a supercell of 64 atoms whose images lie 10.3 Å apart. There, at one mean-value k-point, away from Γ, VASP relaxed nine defect structures with PBEsol, and then, with r²SCAN, the best at each charge that the defect held. A relaxation stops, often at its first step in the second functional, once it is predicted to gain under 4 meV more in the first or 8 meV in the second, and that gain is counted. One that runs out of steps may have up to 50 meV left. The size correction (after Kumagai and Oba) uses a static permittivity of 9.7 to 11.2 by axis.", "Only the nearest neighbours are listed, so longer bonds may be left out.", "The remaining notes are on the crystal's structure and ground state.", "The gap in r²SCAN is typically 20 to 30% too narrow, by our tests."], "caution": "Some of these results are doubtful; see the notes after them.", "structure": {"cell": {"a": 5.714, "b": 6.646, "c": 5.359}, "sites": [["In", "4a", 0.0908, 0.1235, 0], ["Al", "4a", 0.0761, 0.6256, 0.0028], ["N", "4a", 0.0596, 0.6032, 0.3545], ["N", "4a", 0.1042, 0.147, 0.4061]], "relaxed_in": "r²SCAN", "starting_structure": "a calculated one from the Materials Project"}, "values": {"host_band_gap_eV": 2.78, "stable_charges": null, "transition_levels": [{"charges": "+2/+1", "above_valence_band_eV": 0.97, "below_conduction_band_eV": 1.81}, {"charges": "+1/0", "above_valence_band_eV": 2.52, "below_conduction_band_eV": 0.26}]}, "ground_state": {"method": "r²SCAN", "program": "our DFT code", "energy_above_hull_meV_per_atom": 14, "magnetic_order": "none"}, "notes_on_the_results": {"notes": ["VASP then ran HSE06 on three of the defect's structures and on the perfect cell, with the atoms held. Those are the states that were stable in r²SCAN or might become so, and the hybrid hasn't tested any other charge. The valence-band top is the perfect cell's highest level, moved by r²SCAN's step from its k-point to the true top, and the gap of 2.8 eV is HSE06's by our DFT code.", "The study in r²SCAN has these doubts. A separate search, for the crystal's doping limits, found this defect lower, with a formation energy at the valence-band top of 9.88 eV at a charge of −1. So which charges are stable isn't settled, nor is any level or energy that this undercuts. The hybrid ran only on its structures, so a level beside a charge of −1 isn't settled here either.", "As the Fermi level rises through the gap, the defect's charge seems to go from +2 to +1, then 0. (+2/+1) lies 0.97 eV above the valence-band top and 1.81 eV below the conduction-band bottom. (+1/0) lies 2.52 eV above the valence-band top and 0.26 eV below the conduction-band bottom. No negative state was found to be stable in the gap.", "Counting from the valence-band top, the study from r²SCAN's energies, in the same gap, has (+2/+1) at 0.95 eV; (+1/0) at 2.57 eV.", "At a charge of +2, it has 4 N at 1.52 to 1.57 Å, where Al had 4 N at 1.90 Å. At a charge of +1, with one unpaired electron and 58% of the atoms' spin on one N, it has 3 N at 1.44 Å, where Al had 4 N at 1.90 Å (of which 1 N is now 2.63 Å away), and lies 0.5 Å off the site. At a charge of 0, it has 3 N at 1.49 Å, where Al had 4 N at 1.90 Å (of which 1 N is now 2.64 Å away), and lies 0.3 Å off the site.", "At a charge of +1, HSE06 leaves a force of 0.7 eV/Å, net of any in the perfect cell, on an atom, so that state might gain up to some tenths of an eV by relaxing.", "No run was made at a negative charge, since the search stops where PBEsol shows no level of the defect's own for more electrons, so such a state isn't ruled out.", "HSE06 often makes so wide a gap too narrow, by a few tenths of an eV or, in the widest, by over 2 eV, so levels may lie further from one edge or both than is given, and one just inside the true gap may be missed."]}, "run_times": {"this_property": ["Our DFT code, r²SCAN single point (16 atoms, 48 k-points): 12 s on 4 vCPUs (Intel Xeon 6975P-C).", "Our DFT code, HSE06 single point with band energies (16 atoms, 54 k-points, bands at 2 k-points): 54 s on 16 vCPUs (AMD EPYC).", "Our DFT code, r²SCAN single point with band energies (16 atoms, 108 k-points, bands at 4 k-points): 10 s on 4 vCPUs (AMD EPYC 9R45).", "Our DFT code, r²SCAN DFPT Γ-point phonons, permittivity and Born charges with their ground state (16 atoms, 72 k-points, further k-points of its own for the field's response): 5 s on one H100 GPU.", "pydefect, finite-size charge corrections, 8 runs: 2 to 3 s each on 4 vCPUs, summing to 19 s.", "Its runs, timed or not, include those on the perfect crystal, and the semilocal search for the defect's structures."]}}